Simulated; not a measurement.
{"formula": "Rb2Li2PuO6", "space_group": "R-3m", "property": "refractive index and optical absorption", "method": {"name": "r²SCAN by independent particles, moved to HSE06's gap, without excitons, local fields, phonons or spin–orbit coupling", "program": "dft", "known_error": "We have no test on magnets, and in our tests on 54 other crystals with direct gaps over 1.2 eV, it missed the refractive index measured below the gap by 3% on average."}, "notes": ["Spin–orbit coupling, which is left out, may change the gap and this spectrum.", "The onsets share the error of HSE06's gap. In our three tests on gaps that end in an empty f level, HSE06 without spin–orbit coupling lay 0 to 1.1 eV above the measured optical gap.", "Coordinates of k are in the reciprocal axes of the conventional cell.", "The remaining notes are on the crystal's structure and ground state.", "The ground state's two gaps alone don't show whether spin–orbit coupling has inverted the bands.", "With spin–orbit coupling a gap in r²SCAN is usually too narrow, unless the bands are inverted, so it needn't be nearer the real one than the gap without.", "r²SCAN can choose the wrong magnetic order, or give one to a crystal that really has none."], "caution": "Some of these results are doubtful; see the notes after them.", "values": {"refractive_index_at_long_wavelengths": 1.95, "electronic_permittivity": 3.79, "refractive_index_at_589_nm": 2.05, "birefringence_at_long_wavelengths": 0.018, "birefringence_at_589_nm": 0.004, "abbe_number": null, "onset_of_direct_absorption_at_1_per_μm_eV": 2.56, "onset_above_band_gap_eV": 0.07, "onset_of_direct_absorption_at_10_per_μm_eV": 3.65, "direct_absorption_at_589_nm_per_μm": 0, "efficiency_of_an_ideal_solar_cell_0.5_μm_thick_by_direct_absorption_percent": 8.5}, "structure": {"cell": {"a": 5.913, "c": 17.158}, "sites": [["Rb", "6c", 0, 0, 0.2191], ["Li", "6c", 0, 0, 0.4045], ["Pu", "3a", 0, 0, 0], ["O", "18h", 0.1532, 0.8468, 0.0684]], "relaxed_in": "r²SCAN", "starting_structure": "a calculated one from the Alexandria database"}, "ground_state": {"method": "r²SCAN", "program": "dft", "energy_above_hull_meV_per_atom": 110, "magnetic_order": "ferrimagnetic"}, "notes_on_the_results": {"notes": ["Every transition is moved up by 1.75 eV, which makes the least direct gap 2.49 eV, as in HSE06. That is also its band gap.", "The transition across r²SCAN's least direct gap, at the zone-boundary point k = (0.5, 0, 0.5), is forbidden or nearly so: its Kane energy 2|p|²/m is under 0.01 eV. No transition at that point up to 3.0 eV higher has a mean Kane energy of 1 eV.", "Some polarisation reaches 1 per μm at 2.54 eV, but from 3.06 to 3.55 eV none does, and only at 3.58 eV do they all. By axis, it is first reached at 2.54 eV across c and 3.55 eV along c. In between, the strongest absorption falls back to 0.00 per μm, at 3.42 eV.", "Up to 9 eV, the mean ε₂, smoothed by 0.1 eV, has peaks of 0.52 at 2.7 eV, 5.6 at 4.0 eV, 5.3 at 7.4 eV and 8.0 at 8.9 eV.", "The mean index rises by 0.1819 from 656 to 486 nm, for an Abbe number of 5.8, which doesn't count, since the crystal absorbs at or near those wavelengths.", "Sunlight (AM1.5G) offers 6.4 mA/cm² above the band gap of 2.49 eV, of which a film 500 nm thick on a mirror, with no reflection at its front, absorbs 4.3. With only the radiative loss of a perfect absorber with that gap, a film's efficiency would be 8.5%. That is as uncertain as the absorption near the edge.", "The shift exceeds the gap that it corrects, so the strength of the absorption near the edge is uncertain. Where that absorption is strong, the index is uncertain too, even at long wavelengths. In a magnet one shift for all transitions is crude, and those within an ion's own shell, which colour many such crystals, are missing. With Pu, spin–orbit coupling could lower the edge by anything from almost nothing to about 1.2 eV, and no value from this spectrum is corrected for that. If p, d or f levels of Pu form a band edge, spin–orbit coupling mixes them, which can brighten a weak or forbidden transition, though not one that parity forbids, and can shrink the spread between polarisations. r²SCAN misplaces the f levels of Pu, so the transitions from or to them are unreliable.", "A weaker band lies below the main absorption, and the onset at 1 per μm may be either's.", "HSE06 loses the moments that r²SCAN has, so its gap is that of a state without any.", "The remaining notes are on the crystal's structure and ground state.", "Where a spin is spread over several atoms, as here, the gap in r²SCAN was typically about half of HSE06's in our tests."]}, "run_times": {"this_property": ["HSE06 single point with band energies (11 atoms, 50 k-points, bands at 2 k-points, spin-polarised): 49 s on 16 vCPUs (AMD EPYC).", "r²SCAN single point with independent-particle optics, 2 runs (11 atoms, 245 k-points, spin-polarised): 84 s (1 k-point for the optics, 28 empty bands) and 5.9 min (49 empty bands, k·p interpolation between the k-points) on 4 vCPUs (Intel Xeon).", "Together these used 42 vCPU-minutes."]}}